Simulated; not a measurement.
{"film": "amorphous AlN", "guest": "Zn", "method": "Plane-wave PAW DFT in our DFT code, at Γ, in fixed periodic cells with one added atom of the guest. Many starts were proposed by a learned potential, and r²SCAN found every structure here, with a cutoff of 330 eV, coarse grids and a held total spin. Energies are single points at those structures, with a free spin and the program's search for lower electronic states, in r²SCAN, r²SCAN+rVV10 and PBEsol at 570 eV, and in HSE06 and DD-PBE0 at 510 eV. (The cutoffs are smooth, and the program's warnings quote their upper ends, 10% higher.) Another method may prefer another site, spin or path than r²SCAN's. DD-PBE0 is PBE0 with 1/ε∞ of exact exchange, here 0.23. A full shell with a wide gap was tested for a magnetic state only in r²SCAN. There is no spin–orbit coupling, and no thermal or zero-point term. A cell's highest filled and lowest empty Kohn–Sham levels are given where they lie at the guest, shifted for its images, which can put them outside the gap.", "cells": "The film is modelled by 6 periodic cells, with no surface, which were chosen from 12 for a low energy and a wide gap. First the learned potential PET-MAD-S 1.6 quenched them from the melt at a median rate of about 100 K/ps, with springs to keep hot anions from pairing. r²SCAN, in an earlier build of our DFT code, then aged each by keeping whichever of over 100 local disturbances lowered it, and r²SCAN+rVV10 relaxed it to zero stress. This record uses 3 of them.", "check_against_measurements": "We found no measured energy of solution or charge level to check these against. Ten ions' bonds in silica, two silicate glasses and As₂Se₃ were a mean of 3.7% from those in X-ray absorption, and mostly too long, which missed our mark of 3%. The measured ions have compensating charges nearby, which these lack, and six are in a glass of another composition.", "known_errors": "Cells scatter by a median 0.14 eV, and in 10 trials another seed's first search moved the stablest energy by a mean of 0.15 eV (each about 6% of a typical one), and at worst by 0.65 eV. In cells four times as large, 9 energies at charge +1 moved by a mean of 0.02 eV (about 1%), 16 at +2 by 0.10 eV (2%), and 10 at higher charges by 0.25 eV (5%), and at worst by 0.53 eV. About a tenth of charged sites have a potential that is centred away from the guest, and can be further off. VASP's r²SCAN, at the same structures, differed from 21 energies of solution by a mean of 0.04 eV (1.5%). A search twice as hard found a site over 0.1 eV lower for 16 of 81 charges, and ended that much higher for 3. Real films have rarer and deeper sites, and other defects, than a few small cells do, and their density may differ.", "film_alone": {"atoms_in_a_cell": {"Al": 54, "N": 54}, "density_g_per_cm3": 3.11, "r²SCAN_permittivity_at_Γ_as_a_median_of_three_cells": {"static": 9.71, "optical": 4.26}, "gap_at_Γ_eV": {"r²SCAN": 2.81, "r²SCAN+rVV10": 2.77, "PBEsol": 2.27, "HSE06": 3.54, "DD-PBE0": 4.12}}, "definitions": "An energy of solution is that of moving one atom from its own crystal (hcp Zn, relaxed in each semilocal method on a dense mesh), or from the vacuum, to the lowest site found in a cell. Any electrons go to or from the middle of that method's gap. A real contact sets another Fermi level, and each eV higher adds the charge × 1 eV, so a negative energy needn't mean that the metal dissolves. A charge is the whole cell's, and needn't be the guest's oxidation state. Its images are corrected by Kumagai and Oba's scheme. Charges from 0 to +2 were tried. A learned potential relaxed over 100 starts in a cell, in its voids and its bonds, and at each charge r²SCAN relaxed the lowest few and some others. The guest replaces no atom, so a slow reaction with the film could end lower. A charge has values only if r²SCAN leaves no loose electron, hole or spin in the film in at least half of the cells, though the film's own bonds may take up or give a pair of electrons. A level under 0 or over the gap lies in a band. Two of the film's atoms count as bonded up to 0.33 Å over their covalent radii's sum, unless both are Si, Ge, B or P and they share two or more N, O or C neighbours. A bond is listed as broken or made only if their distance also changes by over 0.5 Å, and a metal's contacts with metals, Si or Ge aren't listed.", "stablest_charge_at_mid-gap": {"r²SCAN": "0", "r²SCAN+rVV10": "0", "PBEsol": "0", "HSE06": "+2", "DD-PBE0": "+2"}, "its_mean_energy_of_solution_eV": {"from_its_crystal": {"r²SCAN": 1.42, "r²SCAN+rVV10": 1.32, "PBEsol": 1.23}, "from_the_free_atom": {"r²SCAN": -0.05, "r²SCAN+rVV10": -0.36, "PBEsol": -0.36, "HSE06": -0.07, "DD-PBE0": -0.04}}, "mean_charge_levels_over_the_valence_edge_eV": {"r²SCAN": {"+2/0": 1.3}, "r²SCAN+rVV10": {"+2/0": 1.29}, "PBEsol": {"+2/0": 1.13}, "HSE06": {"+2/0": 1.94}, "DD-PBE0": {"+2/0": 2.22}}, "methods_agree_on": {"the_stablest_charge": false, "the_sign_from_its_crystal": true, "the_sign_from_the_free_atom": true}, "by_charge": {"0": {"mean_from_its_crystal_eV": {"r²SCAN": 1.42, "r²SCAN+rVV10": 1.32, "PBEsol": 1.23}, "mean_from_the_free_atom_eV": {"r²SCAN": -0.05, "r²SCAN+rVV10": -0.36, "PBEsol": -0.36, "HSE06": 0.27, "DD-PBE0": 0.28}, "r²SCAN_lowest_sites": {"cell 1": {"from_its_crystal_eV": 1.41, "film's_bonds_changed": {"broken": {"Al–N": 4}, "made": {"Al–N": 4}}, "neighbours_Å": "N 1.99, N 2.06, Al 2.50, Al 2.73", "guest's_Bader_charge_e": -0.06, "cell's_moment_μB": 0, "highest_filled_level": {"over_the_film's_valence_edge_eV": 0.57, "share_on_the_guest": 0.24}, "lowest_empty_level": {"over_the_film's_valence_edge_eV": 3.07, "share_on_the_guest": 0.26}, "atoms_within_3.6_Å_of_the_guest_xyz": "N 1.75 -0.83 0.47; N -1.59 -0.18 1.29; Al 0.00 2.31 -0.97; Al 0.57 -0.64 -2.59; Al 1.60 -0.45 2.22; Al -2.48 -1.30 0.10; N -1.38 -2.83 0.00; N 0.33 -1.79 2.64; Al 2.14 -2.35 -0.53; N -2.84 -0.51 -1.58; N 1.05 -2.41 -2.09; N -1.77 2.50 -1.37; Al 0.04 -3.11 1.32; Al -2.18 1.01 -2.38; Al -1.27 -0.95 2.99; Al 3.40 -0.12 0.10; N 0.61 3.35 0.43; N 2.22 1.35 2.35; Al -2.41 1.17 2.26; Al 2.32 2.56 0.83"}, "cell 2": {"from_its_crystal_eV": 1.36, "film's_bonds_changed": {"broken": {"Al–N": 1}}, "neighbours_Å": "N 1.96, N 2.16, Al 2.43, Al 2.49, Al 2.57", "guest's_Bader_charge_e": -0.18, "cell's_moment_μB": 0, "highest_filled_level": {"over_the_film's_valence_edge_eV": 0.37, "share_on_the_guest": 0.28}, "atoms_within_3.6_Å_of_the_guest_xyz": "N 0.91 -0.42 1.69; N -2.05 0.24 0.64; Al -0.18 -1.59 -1.83; Al -0.54 0.96 -2.24; Al 1.42 1.46 1.56; Al -1.49 2.04 0.45; N 0.14 -2.56 -0.22; Al -0.04 -2.19 1.61; N -1.72 -0.62 -2.32; N -0.05 2.59 1.43; N -1.34 2.35 -1.40; Al -3.00 -0.11 -0.95; N 1.35 -1.18 -2.77; Al -2.34 -0.43 2.36; Al 2.55 -1.41 1.75; Al 0.44 0.00 3.43; Al 2.95 -0.83 -1.72; N 3.09 -1.74 -0.02"}, "cell 3": {"from_its_crystal_eV": 1.49, "film's_bonds_changed": {"broken": {"Al–N": 3}, "made": {"Al–N": 2}}, "neighbours_Å": "N 1.93, N 2.09, Al 2.38, N 2.43, Al 2.88", "guest's_Bader_charge_e": -0.08, "cell's_moment_μB": 0, "highest_filled_level": {"over_the_film's_valence_edge_eV": 0.73, "share_on_the_guest": 0.19}, "atoms_within_3.6_Å_of_the_guest_xyz": "N -0.51 1.80 0.49; N 1.63 -1.23 -0.45; Al -1.42 -1.54 -1.13; N 0.35 1.20 -2.08; Al 1.46 -0.28 -2.11; Al 0.57 -2.65 0.10; Al 0.44 2.64 -0.95; Al -1.85 -1.50 1.62; Al -2.28 1.56 1.14; Al 0.39 2.49 1.88; N -0.25 -2.61 1.76; Al -1.34 1.08 -2.68; N -2.22 -0.50 -2.37; N -2.27 0.15 2.48; N -2.90 -1.73 0.08; Al 3.14 -1.17 0.63"}}}, "+1": {"mean_from_its_crystal_eV": {"r²SCAN": 1.67, "r²SCAN+rVV10": 1.57, "PBEsol": 1.46}, "mean_from_the_free_atom_eV": {"r²SCAN": 0.2, "r²SCAN+rVV10": -0.11, "PBEsol": -0.12, "HSE06": 0.28, "DD-PBE0": 0.3}, "r²SCAN_lowest_sites": {"cell 1": {"from_its_crystal_eV": 1.75, "charge_correction_in_that_eV": 0.09, "film's_bonds_changed": {"broken": {"Al–N": 4}, "made": {"Al–N": 5}}, "neighbours_Å": "N 1.93, N 1.95, Al 2.63", "guest's_Bader_charge_e": 0.48, "cell's_moment_μB": 1.0, "guest's_Hirshfeld_moment_μB": 0.28, "highest_filled_level": {"over_the_film's_valence_edge_eV": 0.3, "share_on_the_guest": 0.27}, "lowest_empty_level": {"over_the_film's_valence_edge_eV": 1.51, "share_on_the_guest": 0.28}, "atoms_within_3.6_Å_of_the_guest_xyz": "N 1.75 -0.79 0.20; N -1.59 -0.24 1.10; Al 0.07 2.36 -1.14; Al 1.71 -0.49 2.00; Al -2.44 -1.38 -0.11; N 0.42 -1.81 2.44; N -1.31 -2.89 -0.20; Al -1.20 -1.00 2.81; Al 2.17 -2.37 -0.76; N -2.77 -0.57 -1.77; N -1.69 2.43 -1.55; Al -2.37 1.12 2.09; Al 0.10 -3.16 1.13; N 2.29 1.31 2.15; N 0.70 3.34 0.26; Al 0.66 -0.96 -3.23; Al -2.12 0.95 -2.57; Al 3.47 -0.15 -0.13; Al 2.40 2.52 0.63"}, "cell 2": {"from_its_crystal_eV": 1.45, "charge_correction_in_that_eV": 0.15, "film's_bonds_changed": {"broken": {"Al–N": 1}, "made": {"Al–N": 1}}, "neighbours_Å": "N 1.90, N 2.02, N 2.30, Al 2.48, Al 2.60", "guest's_Bader_charge_e": 0.45, "cell's_moment_μB": 1.0, "guest's_Hirshfeld_moment_μB": 0.27, "highest_filled_level": {"over_the_film's_valence_edge_eV": 0.9, "share_on_the_guest": 0.29}, "atoms_within_3.6_Å_of_the_guest_xyz": "N -0.89 0.17 1.67; N 0.10 1.49 -1.36; N 2.28 -0.02 0.29; Al 1.77 -1.49 -0.89; Al 1.94 1.68 -0.43; Al -2.59 -0.29 0.88; Al 0.26 0.24 -2.83; Al -0.22 -1.29 2.56; Al -1.53 2.33 -0.74; Al -1.06 -2.91 0.21; Al -0.90 1.95 2.29; N -2.55 -1.81 -0.35; N 0.58 -3.01 -0.76; N 1.96 -0.62 -2.52; N -3.00 1.35 0.02; N -0.79 3.17 0.82; Al 2.60 -0.53 2.14; N 1.56 -2.01 2.32; N -0.91 -1.26 -3.17"}, "cell 3": {"from_its_crystal_eV": 1.82, "charge_correction_in_that_eV": 0.2, "film's_bonds_changed": {"broken": {"Al–N": 3}, "made": {"Al–N": 2}}, "neighbours_Å": "N 1.88, N 1.96, N 2.37, Al 2.53", "guest's_Bader_charge_e": 0.56, "cell's_moment_μB": 1.0, "guest's_Hirshfeld_moment_μB": 0.19, "highest_filled_level": {"over_the_film's_valence_edge_eV": 0.31, "share_on_the_guest": 0.19}, "lowest_empty_level": {"over_the_film's_valence_edge_eV": 1.44, "share_on_the_guest": 0.18}, "atoms_within_3.6_Å_of_the_guest_xyz": "N -0.72 1.67 0.46; N 1.33 -1.35 -0.50; N 0.19 1.10 -2.09; Al -1.53 -1.61 -1.21; Al 1.28 -0.38 -2.20; Al 0.26 2.56 -0.99; Al 0.36 -2.88 0.06; Al 0.19 2.39 1.86; Al -2.04 -1.61 1.68; Al -2.49 1.47 1.13; N -0.44 -2.68 1.71; Al 2.92 -1.28 0.59; Al -1.49 1.02 -2.73; N -2.36 -0.57 -2.39; N -2.94 -1.75 0.05; N 1.92 1.83 2.19; N -2.46 0.05 2.47"}}}, "+2": {"mean_from_its_crystal_eV": {"r²SCAN": 1.64, "r²SCAN+rVV10": 1.51, "PBEsol": 1.23}, "mean_from_the_free_atom_eV": {"r²SCAN": 0.16, "r²SCAN+rVV10": -0.18, "PBEsol": -0.35, "HSE06": -0.07, "DD-PBE0": -0.04}, "r²SCAN_lowest_sites": {"cell 1": {"from_its_crystal_eV": 1.6, "charge_correction_in_that_eV": 0.52, "film's_bonds_changed": {"broken": {"Al–N": 3}, "made": {"Al–N": 4}}, "neighbours_Å": "N 1.94, N 1.98, N 2.11, N 2.24", "guest's_Bader_charge_e": 1.04, "cell's_moment_μB": 0, "atoms_within_3.6_Å_of_the_guest_xyz": "N 0.56 -1.85 -0.20; N -0.51 0.63 1.81; N 1.16 1.73 -0.36; N -1.45 0.85 -1.47; Al 0.21 2.24 1.24; Al -0.62 2.40 -1.07; Al -1.12 -2.50 -0.04; Al 2.76 0.70 0.01; Al 0.82 -0.34 2.71; Al 1.46 -1.78 -1.79; Al -1.28 -0.71 -2.55; N 2.41 0.30 1.83; Al -3.06 0.55 -0.54; N 2.84 -0.53 -1.40; N -2.22 -1.95 -1.57; Al 1.70 -2.76 1.00; Al -2.20 1.13 2.38; N 0.41 -1.25 -3.21; N -1.03 3.39 0.43"}, "cell 2": {"from_its_crystal_eV": 1.4, "charge_correction_in_that_eV": 0.65, "film's_bonds_changed": {"broken": {"Al–N": 2}, "made": {"Al–N": 1}}, "neighbours_Å": "N 1.90, N 1.95, N 2.10", "guest's_Bader_charge_e": 0.96, "cell's_moment_μB": 0, "atoms_within_3.6_Å_of_the_guest_xyz": "N -1.09 -0.44 1.49; N -0.34 0.95 -1.67; N 2.00 -0.62 0.22; Al 2.35 1.16 -0.22; Al -1.88 1.74 -0.91; Al 1.56 -2.07 -1.00; Al -1.20 1.36 2.21; N -1.18 2.56 0.71; Al -0.15 -0.34 -3.02; Al -2.83 -0.88 0.76; Al -0.49 -1.93 2.42; N 1.88 2.33 1.05; N 1.61 -1.18 -2.63; Al 2.33 -1.15 2.11; N -3.28 0.74 -0.09; Al 0.45 3.39 0.41; N 0.26 -3.45 -0.80; Al 0.82 2.41 -2.49; N 2.50 1.66 -1.99"}, "cell 3": {"from_its_crystal_eV": 1.9, "charge_correction_in_that_eV": 0.72, "film's_bonds_changed": {"broken": {"Al–N": 3}, "made": {"Al–N": 2}}, "neighbours_Å": "N 1.81, N 1.84, N 2.48", "guest's_Bader_charge_e": 0.94, "cell's_moment_μB": 0, "atoms_within_3.6_Å_of_the_guest_xyz": "N -0.81 1.57 0.39; N 0.46 -1.55 -0.87; N 0.13 1.06 -2.24; Al 1.09 -0.48 -2.37; Al -1.37 -1.81 -1.42; Al 0.19 2.46 -1.09; Al 0.11 2.28 1.80; Al -2.58 1.33 1.06; Al 0.16 -3.18 0.02; Al -2.10 -1.76 1.65; N 1.84 1.68 2.11; N -2.75 -1.84 -0.07; N -0.52 -2.85 1.67; Al -1.55 0.90 -2.85; N -2.31 -0.72 -2.48; Al 1.68 0.12 3.05; N -2.55 -0.09 2.40; Al 2.91 1.86 0.60; Al 3.15 -1.48 0.73"}}}}, "doubts": ["Some of these results are doubtful; see the notes after them."], "notes_on_the_results": {"doubts": ["No lower charge than the stablest was tried."]}, "run_times": ["the guest's starting places, by geometry alone, 3 runs: 6 s each on 4 vCPUs (AMD EPYC).", "relaxations with a learned potential, and not DFT, 18 runs (109 atoms): 4 to 16 s each on one shared H100.", "relaxations at each charge, in r²SCAN at the searches' cutoff, in our DFT code, 3 runs (109 atoms): 1,017 to 1,365 s each on 8 vCPUs (Intel Xeon).", "single points in r²SCAN, then r²SCAN+rVV10, then PBEsol, with the search for lower states, in our DFT code, 12 runs (108 to 109 atoms): 38 to 565 s each on 8 vCPUs (AMD EPYC, Intel Xeon).", "single points in HSE06, then DD-PBE0, with the search for lower states, in our DFT code, 3 runs (108 atoms): 12 to 17 s each on one H200.", "single points in HSE06, then DD-PBE0, with the search for lower states, in our DFT code, 5 runs (109 atoms): 81 to 810 s each on 16 vCPUs (AMD EPYC, Intel Xeon).", "relaxations of the film with the guest taken out, in r²SCAN at the searches' cutoff, in our DFT code, 3 runs (108 atoms): 278 to 505 s each on 4 vCPUs (Intel Xeon).", "single points in r²SCAN, with the search for lower states, in our DFT code, 3 runs (108 atoms): 60 to 118 s each on 8 vCPUs (AMD EPYC, Intel Xeon).", "single points in HSE06, then DD-PBE0, with the search for lower states, in our DFT code, 4 runs (109 atoms): 13 to 29 s each on one H100.", "the free atom in r²SCAN, in our DFT code (1 atoms): 19 s on 8 vCPUs (AMD EPYC).", "the free atom in r²SCAN+rVV10, in our DFT code (1 atoms): 18 s on 8 vCPUs (AMD EPYC).", "the free atom in PBEsol, in our DFT code (1 atoms): 8 s on 8 vCPUs (AMD EPYC).", "the free atom in HSE06, in our DFT code (1 atoms): 29 s on 8 vCPUs (AMD EPYC).", "the free atom in DD-PBE0, in our DFT code (1 atoms): 77 s on 8 vCPUs (Intel Xeon).", "the guest's own crystal, relaxed in r²SCAN, in our DFT code (2 atoms): 11 s on 8 vCPUs (AMD EPYC).", "the guest's own crystal, relaxed in r²SCAN+rVV10, in our DFT code (2 atoms): 12 s on 8 vCPUs (AMD EPYC).", "the guest's own crystal, relaxed in PBEsol, in our DFT code (2 atoms): 8 s on 8 vCPUs (AMD EPYC)."]}